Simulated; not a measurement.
{"formula": "NiRu3P8", "space_group": "P2/m", "property": "plasma frequency and Fermi velocity", "method": {"name": "r²SCAN", "program": "The DFT code and BoltzTraP2 26.3.1", "known_error": "In our tests on 28 metals, its plasma frequencies missed the measured ones by 13% in the median and were mostly too high, most of all in the magnets Fe and FeSn, at 1.7 and 2.6 times the measured."}, "notes": ["BoltzTraP2 interpolated the bands from 851 irreducible k-points. The sums over the Fermi surface are at 300 K, without spin–orbit coupling. The plasma frequency is Drude's, unscreened. All electrons are taken to have one mean free path λ, which isn't calculated. Correlations that make electrons heavier are left out."], "structure": {"cell": {"a": 5.042, "b": 2.937, "c": 11.643, "beta": 90.08}, "sites": [["Ni", "1a", 0, 0, 0], ["Ru", "1c", 0, 0, 0.5], ["Ru", "2n", 0.4976, 0.5, 0.7544], ["P", "2m", 0.1623, 0, 0.1834], ["P", "2m", 0.1631, 0, 0.6887], ["P", "2n", 0.3265, 0.5, 0.9408], ["P", "2n", 0.3367, 0.5, 0.4358]], "relaxed_in": "r²SCAN", "starting_structure": "a calculated one, made by putting other elements into a structure from the Materials Project or the Crystallography Open Database and relaxing it with the learned potential PET-OMat"}, "values": {"plasma_frequency_eV": 2.49, "rms_fermi_velocity_1e5_m_per_s": 3.24, "resistivity_times_mean_free_path_1e-16_ohm_m2": 31.0, "lowest_plasma_frequency_eV": 1.44, "highest_plasma_frequency_eV": 3.24, "resistivity_times_mean_free_path_along_best_axis_1e-16_ohm_m2": 23.2, "resistivity_times_mean_free_path_along_worst_axis_1e-16_ohm_m2": 66.1}, "ground_state": {"method": "r²SCAN", "program": "dft", "energy_above_hull_meV_per_atom": 40, "magnetic_order": "none"}, "notes_on_the_results": {"notes": ["The plasma frequency is 3.24 eV along b, 2.44 at 5° from a and 1.44 at 5° from the normal to the ab plane, with a root mean square of 2.49. On their own k-mesh, these sums have 0.32 states per eV and atom at the Fermi level.", "The resistivity times λ is 23.2 × 10⁻¹⁶ Ω m² along b, 25.9 at 8° from a and 66.1 at 8° from the normal to the ab plane, with a harmonic mean of 31.0."]}, "run_times": {"this_property": ["r²SCAN single point with band energies, 5 runs (12 atoms, 264 k-points): from 11 s (bands at 121 k-points) to 21 s (bands at 851 k-points) on 16 vCPUs (AMD EPYC), summing to 82 s.", "BoltzTraP2, band interpolation and Boltzmann transport, 3 runs (12 atoms, 6 bands): from 3 s (121 irreducible k-points) to 6 s (851 irreducible k-points) on 4 vCPUs (AMD EPYC), summing to 13 s.", "Together these used 23 vCPU-minutes."]}}